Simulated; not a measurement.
{"formula": "CaPtBr5", "space_group": "C2/c", "property": "electric field gradients and quadrupole couplings", "method": {"name": "r²SCAN+rVV10", "program": "dft", "known_error": "In our tests on 74 crystals, 83 quadrupole couplings of various elements lay typically 10% from the measured ones, and within 25% four times in five, though small ones can be far off."}, "notes": ["The gradients are for atoms at rest. Vzz is the tensor's principal value of largest size. A coupling is the size of eQVzz/h, for the isotope's tabulated quadrupole moment Q (Stone, IAEA, INDC(NDS)-0833, 2021). A site's number counts its element's sites in the structure's order.", "Spin–orbit coupling is left out, which can move the gradients at and beside Pt. In our tests it moved some heavy elements' by next to nothing, and Bi's in Bi₂Se₃ by over half."], "caution": "Some of these results are doubtful; see the notes after them.", "structure": {"cell": {"a": 9.52, "b": 9.25, "c": 9.842, "beta": 110.17}, "sites": [["Ca", "4e", 0, 0.0598, 0.25], ["Pt", "4c", 0.25, 0.25, 0], ["Br", "4e", 0, 0.7488, 0.25], ["Br", "8f", 0.0795, 0.3208, 0.1266], ["Br", "8f", 0.2065, -0.0064, 0.0437]], "relaxed_in": "r²SCAN+rVV10", "starting_structure": "a calculated one from the Alexandria database"}, "values": {"sites": {"Ca": {"Vzz_1e21_V_per_m2": 3.25, "asymmetry": 0.34, "isotope": "43Ca", "quadrupole_coupling_size_MHz": 3.21, "highest_NQR_line_MHz": 0.68}, "Pt": {"Vzz_1e21_V_per_m2": null}, "Br1": {"Vzz_1e21_V_per_m2": 56.0, "asymmetry": 0.24, "Vzz_axis": "towards a neighbouring Pt", "isotope": "79Br", "quadrupole_coupling_size_MHz": 418, "highest_NQR_line_MHz": 211}, "Br2": {"Vzz_1e21_V_per_m2": 47.0, "asymmetry": 0.22, "Vzz_axis": "towards a neighbouring Pt", "isotope": "79Br", "quadrupole_coupling_size_MHz": 351, "highest_NQR_line_MHz": 177}, "Br3": {"Vzz_1e21_V_per_m2": 43.3, "asymmetry": 0.31, "Vzz_axis": "towards a neighbouring Pt", "isotope": "79Br", "quadrupole_coupling_size_MHz": 323, "highest_NQR_line_MHz": 164}}}, "ground_state": {"method": "r²SCAN+rVV10", "program": "dft", "energy_above_hull_meV_per_atom": 44, "magnetic_order": "none"}, "notes_on_the_results": {"notes": ["In 10²¹ V/m², Vzz comes out as −4.72 (asymmetry 0.51) at Pt. That isn't given as a value, since it's what is left of large parts that cancel, on which our codes have disagreed.", "By Löwdin's projections, Br1's p orbital along the axis of Vzz holds 1.50 electrons, and the two across it 1.91 each on average; Br2's p orbital along the axis of Vzz holds 1.51 electrons, and the two across it 1.91 each on average; Br3's p orbital along the axis of Vzz holds 1.54 electrons, and the two across it 1.89 each on average. These counts move charge from anions to cations, so they compare only between sites with like neighbours, and to about 0.03 electron. In our tests such counts followed large changes of a gradient, but not always those of about 10%.", "At Ca, a coarser mesh of k-points may change the gradient by up to a quarter, or by 0.04 × 10²¹ V/m² where it is small.", "The remaining notes are on the crystal's structure and ground state.", "The ground state's bands, in r²SCAN+rVV10, touch or overlap only slightly, and that functional can close a real gap."]}, "run_times": {"this_property": ["r²SCAN+rVV10 single point with electric field gradients, 2 runs (14 atoms): 18 s (240 k-points) and 29 s (484 k-points) on 16 vCPUs (Intel Xeon).", "r²SCAN+rVV10 single point (14 atoms, 240 k-points): 25 s on 16 vCPUs (Intel Xeon).", "Together these used 19 vCPU-minutes."]}}